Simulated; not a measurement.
{"formula": "YMnGaO5", "space_group": "Pbam", "property": "orbital make-up of the electronic states", "method": {"name": "r²SCAN+U (U = 1.7 eV on Mn), with Löwdin's projections of the states", "program": "our DFT code", "known_error": "In our tests on eleven compounds of Cr to Ni, VASP's U, which acts on other orbitals than our DFT code's, gave the d states 1 to 9 points more of the valence edge, in one made the lowest empty state another band's, and moved the d states' centre up by up to 0.4 eV and the anion's p down by up to 0.6 in the five where those were compared, while another choice of orbitals often changes a share by 10 to 60% of itself."}, "notes": ["Our DFT code projects the states on free atoms' orbitals, made orthogonal by Löwdin's method, and our own script averages over energy, so counts and shares are approximate.", "A shell's centre is the mean energy of the middle 80% of its filled states, over all its element's atoms, and its marks are the means around their 10% and 90% points. Its count includes its share of the bonds, so a formally empty shell has one too.", "What a shell has below the lowest energy that is counted, as in the 2s bands of N, O and F, is left out, so its count can be short.", "Energies are from the valence-band top, and states are counted down to −12 eV, or −17 for Ga 4s. A shell may have gaps between its marks, so its centre is a mean and needn't be a level. Weight in a distant band can pull a mark far out, and the centre too.", "The U lowers the filled states of the shell that it acts on and raises the empty ones, so these figures depend on its size.", "The shares of the highest filled and the lowest empty state are means over any states that are degenerate with them. Those within 0.3 eV can differ, since a flatter band nearby can outweigh that state.", "The rest of the states lies in shells that aren't named, such as most elements' outer s, or in no orbital, as between the atoms. Most metals' empty p shells aren't projected on, so their neighbours' counts and shares take in part of that weight.", "The d shell of Y is wide enough to take in part of the neighbours' states, so its weight in the filled states can be too high.", "The remaining notes are on the crystal's structure and ground state.", "In our tests on oxides, the gap in r²SCAN with a U missed measured ones by 0.5 eV on average, and was about as often too wide as too narrow.", "r²SCAN+U can choose the wrong magnetic order, or give one to a crystal that really has none."], "caution": "The crystal's structure or ground state is in some doubt; see the notes after the results.", "structure": {"cell": {"a": 7.269, "b": 8.466, "c": 5.672}, "sites": [["Y", "4g", 0.1339, 0.3311, 0], ["Mn", "4e", 0, 0, 0.2516], ["Ga", "4h", 0.1081, 0.646, 0.5], ["O", "4f", 0, 0.5, 0.2719], ["O", "4g", 0.1604, 0.057, 0], ["O", "4h", 0.1508, 0.0697, 0.5], ["O", "8i", 0.106, 0.7948, 0.2438]], "relaxed_in": "r²SCAN+U (U = 1.7 eV on Mn)", "starting_structure": "a calculated one from the Materials Project"}, "values": {"filled_shells": {"Y 4d": {"electrons_per_atom": 1.1, "centre_eV": -2.68, "lower_mark_eV": -5.0, "upper_mark_eV": -0.9}, "Mn 3d": {"electrons_per_atom": 4.8, "centre_eV": -3.75, "lower_mark_eV": -5.7, "upper_mark_eV": -1.1}, "Ga 4s": {"electrons_per_atom": 0.5, "centre_eV": -5.48, "lower_mark_eV": -6.6, "upper_mark_eV": -3.0}, "Ga 4p": {"electrons_per_atom": 0.7, "centre_eV": -3.49, "lower_mark_eV": -5.2, "upper_mark_eV": -1.6}, "O 2p": {"electrons_per_atom": 4.9, "centre_eV": -2.39, "lower_mark_eV": -5.0, "upper_mark_eV": -0.5}}, "shares_within_0.3_eV_of_the_valence_band_top_percent": {"O 2p": 91, "Mn 3d": 5, "Y 4d": 1, "the rest": 2}, "shares_within_0.3_eV_of_the_conduction_band_bottom_percent": {"Mn 3d": 54, "O 2p": 31, "Y 4d": 2, "Ga 4s": 2, "Ga 4p": 2, "the rest": 10}, "shares_of_the_highest_filled_state_percent": {"O 2p": 87, "Mn 3d": 10, "the rest": 3}, "shares_of_the_lowest_empty_state_percent": {"Mn 3d": 56, "O 2p": 25, "Ga 4s": 4, "Y 4d": 2, "Ga 4p": 2, "the rest": 12}, "other_spins_edge_below_the_valence_band_top_eV": 0.06, "other_spins_edge_above_the_conduction_band_bottom_eV": 0.41, "top_and_bottom_have_opposite_spins": false}, "ground_state": {"method": "r²SCAN+U", "program": "our DFT code", "energy_above_hull_meV_per_atom": 0, "magnetic_order": "ferromagnetic", "kind_of_order_is_decided_in_this_method": false}, "notes_on_the_results": {"notes": ["The remaining notes are on the crystal's structure and ground state.", "The magnetic order is undecided, since the lowest states are too close to rank with confidence.", "The gap depends on the order: in r²SCAN+U and on the same k-points, another state, with opposed spins and no net moment, has a gap that is 0.26 eV wider."]}, "run_times": {"this_property": ["Our DFT code, r²SCAN+U single point with density of states (32 atoms, 60 k-points, 560-point k-mesh for the density of states, spin-polarised): 2.4 min on 16 vCPUs (AMD EPYC)."]}}